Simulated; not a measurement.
{"series": "Pd adatoms at steps of Rh", "what_changes": "the step", "about": "These values are gathered from the members' own records, and the series may have further members that aren't given here. A pair of members is compared in the methods that have both. The methods disagree on it if two put it in opposite orders, each by more than any stated margin, and it's otherwise too close to tell if one is within that margin. Signs are counted likewise. A percentage is null where the mean size is within the margin. Agreement between methods doesn't show that they're right.", "quantities": [{"quantity": "barrier for hopping along the step's foot, in eV", "methods_and_checks": ["Plane-wave PAW in the DFT code. Sites and paths were searched on a learned potential that was corrected to each member's first method, and were converged in every semilocal one, while any hybrid's values are single points. The steps lie only four to six rows apart, and wider terraces weren't tried. That, the slab's thinness and its k-mesh can each move a small value by a large part of itself. A barrier for hopping is the highest saddle on the lowest route that was found from the adatom's lowest site to a copy of it, less that site's energy. Against 5 measured barriers along steps, r²SCAN+rVV10's median error is 35% (0.27 eV), and against 10 measured Ehrlich–Schwoebel barriers it is 0.15 eV (120% of their mean size), with 0.68 eV the worst. PBEsol's are 39% and 136%, and RPBE's 30% and 98%. Always guessing the median measured value would err by 18% and 0.05 eV (44%), so both miss our marks. It was noticed afterwards that one measured descent probably counts from a trap at the step's brink. Counted so, r²SCAN+rVV10's median error falls to 0.10 eV (85%), which still misses. Real steps have kinks, at which descent can be easier."], "members": [{"member": "a B step (with a triangular microfacet) of Rh(111)", "note": "Its own record lists a doubt.", "PBEsol": 0.625, "r²SCAN+rVV10": 0.578, "RPBE": 0.505}, {"member": "a close-packed step of Rh(100)", "note": "Its own record lists a doubt.", "PBEsol": 0.558, "r²SCAN+rVV10": 0.528, "RPBE": 0.438}, {"member": "an A step (with a square microfacet) of Rh(111)", "note": "Its own record lists a doubt.", "PBEsol": 0.544, "r²SCAN+rVV10": 0.5, "RPBE": 0.436}], "agreement": {"margin": 0.02, "all methods": {"on_each_member's_sign": {"agree": 3, "disagree": 0}, "on_each_pair's_order": {"agree": 2, "disagree": 0, "too_close_to_tell": 1}}, "r²SCAN+rVV10 against PBEsol": {"on_each_member's_sign": {"agree": 3, "disagree": 0}, "on_each_pair's_order": {"agree": 2, "disagree": 0, "too_close_to_tell": 1}, "mean_difference": -0.0403, "mean_absolute_difference_as_percent_of_the_mean_size": 7.0, "mean_absolute_difference_in_changes_between_members_as_percent_of_their_mean_size": 21.0}, "RPBE against PBEsol": {"on_each_member's_sign": {"agree": 3, "disagree": 0}, "on_each_pair's_order": {"agree": 2, "disagree": 0, "too_close_to_tell": 1}, "mean_difference": -0.116, "mean_absolute_difference_as_percent_of_the_mean_size": 20.2, "mean_absolute_difference_in_changes_between_members_as_percent_of_their_mean_size": 14.8}}}, {"quantity": "Ehrlich–Schwoebel barrier, by a hop, in eV", "methods_and_checks": ["Plane-wave PAW in the DFT code. Sites and paths were searched on a learned potential that was corrected to each member's first method, and were converged in every semilocal one, while any hybrid's values are single points. The steps lie only four to six rows apart, and wider terraces weren't tried. That, the slab's thinness and its k-mesh can each move a small value by a large part of itself. An Ehrlich–Schwoebel barrier is the descent's saddle less that of the terrace's hop. Against 5 measured barriers along steps, r²SCAN+rVV10's median error is 35% (0.27 eV), and against 10 measured Ehrlich–Schwoebel barriers it is 0.15 eV (120% of their mean size), with 0.68 eV the worst. PBEsol's are 39% and 136%, and RPBE's 30% and 98%. Always guessing the median measured value would err by 18% and 0.05 eV (44%), so both miss our marks. It was noticed afterwards that one measured descent probably counts from a trap at the step's brink. Counted so, r²SCAN+rVV10's median error falls to 0.10 eV (85%), which still misses. Real steps have kinks, at which descent can be easier."], "members": [{"member": "a B step (with a triangular microfacet) of Rh(111)", "note": "Its own record lists a doubt.", "PBEsol": 0.492, "r²SCAN+rVV10": 0.519, "RPBE": 0.377}, {"member": "a close-packed step of Rh(100)", "note": "Its own record lists a doubt.", "PBEsol": 0.313, "r²SCAN+rVV10": 0.372, "RPBE": 0.223}, {"member": "an A step (with a square microfacet) of Rh(111)", "note": "Its own record lists a doubt.", "PBEsol": 0.49, "r²SCAN+rVV10": 0.499, "RPBE": 0.374}], "agreement": {"margin": 0.02, "all methods": {"on_each_member's_sign": {"agree": 3, "disagree": 0}, "on_each_pair's_order": {"agree": 2, "disagree": 0, "too_close_to_tell": 1}}, "r²SCAN+rVV10 against PBEsol": {"on_each_member's_sign": {"agree": 3, "disagree": 0}, "on_each_pair's_order": {"agree": 2, "disagree": 0, "too_close_to_tell": 1}, "mean_difference": 0.0317, "mean_absolute_difference_as_percent_of_the_mean_size": 7.3, "mean_absolute_difference_in_changes_between_members_as_percent_of_their_mean_size": 27.9}, "RPBE against PBEsol": {"on_each_member's_sign": {"agree": 3, "disagree": 0}, "on_each_pair's_order": {"agree": 2, "disagree": 0, "too_close_to_tell": 1}, "mean_difference": -0.107, "mean_absolute_difference_as_percent_of_the_mean_size": 24.8, "mean_absolute_difference_in_changes_between_members_as_percent_of_their_mean_size": 14.5}}}, {"quantity": "Ehrlich–Schwoebel barrier, by exchange, in eV", "methods_and_checks": ["Plane-wave PAW in the DFT code. Sites and paths were searched on a learned potential that was corrected to each member's first method, and were converged in every semilocal one, while any hybrid's values are single points. The steps lie only four to six rows apart, and wider terraces weren't tried. That, the slab's thinness and its k-mesh can each move a small value by a large part of itself. An Ehrlich–Schwoebel barrier is the descent's saddle less that of the terrace's hop. Against 5 measured barriers along steps, r²SCAN+rVV10's median error is 35% (0.27 eV), and against 10 measured Ehrlich–Schwoebel barriers it is 0.15 eV (120% of their mean size), with 0.68 eV the worst. PBEsol's are 39% and 136%, and RPBE's 30% and 98%. Always guessing the median measured value would err by 18% and 0.05 eV (44%), so both miss our marks. It was noticed afterwards that one measured descent probably counts from a trap at the step's brink. Counted so, r²SCAN+rVV10's median error falls to 0.10 eV (85%), which still misses. Real steps have kinks, at which descent can be easier."], "members": [{"member": "a B step (with a triangular microfacet) of Rh(111)", "note": "Its own record lists a doubt.", "PBEsol": 0.532, "r²SCAN+rVV10": 0.48, "RPBE": 0.528}, {"member": "a close-packed step of Rh(100)", "note": "Its own record lists a doubt.", "PBEsol": 0.616, "r²SCAN+rVV10": 0.538, "RPBE": 0.585}, {"member": "an A step (with a square microfacet) of Rh(111)", "note": "Its own record lists a doubt.", "PBEsol": 0.683, "r²SCAN+rVV10": 0.601, "RPBE": 0.659}], "agreement": {"margin": 0.02, "all methods": {"on_each_member's_sign": {"agree": 3, "disagree": 0}, "on_each_pair's_order": {"agree": 3, "disagree": 0}}, "r²SCAN+rVV10 against PBEsol": {"on_each_member's_sign": {"agree": 3, "disagree": 0}, "on_each_pair's_order": {"agree": 3, "disagree": 0}, "mean_difference": -0.0707, "mean_absolute_difference_as_percent_of_the_mean_size": 11.6, "mean_absolute_difference_in_changes_between_members_as_percent_of_their_mean_size": 19.9}, "RPBE against PBEsol": {"on_each_member's_sign": {"agree": 3, "disagree": 0}, "on_each_pair's_order": {"agree": 3, "disagree": 0}, "mean_difference": -0.0197, "mean_absolute_difference_as_percent_of_the_mean_size": 3.2, "mean_absolute_difference_in_changes_between_members_as_percent_of_their_mean_size": 17.9}}}, {"quantity": "energy at the step's foot, from the terrace, in eV", "methods_and_checks": ["Plane-wave PAW in the DFT code. Sites and paths were searched on a learned potential that was corrected to each member's first method, and were converged in every semilocal one, while any hybrid's values are single points. The steps lie only four to six rows apart, and wider terraces weren't tried. That, the slab's thinness and its k-mesh can each move a small value by a large part of itself. It is negative where the step's foot binds the adatom more strongly than the terrace does. It wasn't checked against measurements."], "members": [{"member": "a B step (with a triangular microfacet) of Rh(111)", "note": "Its own record lists a doubt.", "PBEsol": -0.828, "r²SCAN+rVV10": -0.789, "RPBE": -0.584}, {"member": "a close-packed step of Rh(100)", "note": "Its own record lists a doubt.", "PBEsol": -0.383, "r²SCAN+rVV10": -0.343, "RPBE": -0.241}, {"member": "an A step (with a square microfacet) of Rh(111)", "note": "Its own record lists a doubt.", "PBEsol": -0.962, "r²SCAN+rVV10": -0.928, "RPBE": -0.704}], "agreement": {"margin": 0.02, "all methods": {"on_each_member's_sign": {"agree": 3, "disagree": 0}, "on_each_pair's_order": {"agree": 3, "disagree": 0}}, "r²SCAN+rVV10 against PBEsol": {"on_each_member's_sign": {"agree": 3, "disagree": 0}, "on_each_pair's_order": {"agree": 3, "disagree": 0}, "mean_difference": 0.0377, "mean_absolute_difference_as_percent_of_the_mean_size": 5.2, "mean_absolute_difference_in_changes_between_members_as_percent_of_their_mean_size": 1.0}, "RPBE against PBEsol": {"on_each_member's_sign": {"agree": 3, "disagree": 0}, "on_each_pair's_order": {"agree": 3, "disagree": 0}, "mean_difference": 0.215, "mean_absolute_difference_as_percent_of_the_mean_size": 29.6, "mean_absolute_difference_in_changes_between_members_as_percent_of_their_mean_size": 20.0}}}, {"quantity": "adsorption energy at the step's foot, in eV", "methods_and_checks": ["Plane-wave PAW in the DFT code. Sites and paths were searched on a learned potential that was corrected to each member's first method, and were converged in every semilocal one, while any hybrid's values are single points. The steps lie only four to six rows apart, and wider terraces weren't tried. That, the slab's thinness and its k-mesh can each move a small value by a large part of itself. An adsorption energy is from the clean slab and the free atom, and is negative where the atom binds. Against 26 measured adsorption energies of metal atoms, nearly all on metals, r²SCAN+rVV10's median error is 26% (0.53 eV; always guessing the measured median gives 15%), and it binds too strongly in 21. That misses our mark of 10%."], "members": [{"member": "a B step (with a triangular microfacet) of Rh(111)", "note": "Its own record lists a doubt.", "PBEsol": -4.497, "r²SCAN+rVV10": -4.485, "RPBE": -3.233}, {"member": "a close-packed step of Rh(100)", "note": "Its own record lists a doubt.", "PBEsol": -4.635, "r²SCAN+rVV10": -4.615, "RPBE": -3.36}, {"member": "an A step (with a square microfacet) of Rh(111)", "note": "Its own record lists a doubt.", "PBEsol": -4.648, "r²SCAN+rVV10": -4.627, "RPBE": -3.371}], "agreement": {"margin": 0.02, "all methods": {"on_each_member's_sign": {"agree": 3, "disagree": 0}, "on_each_pair's_order": {"agree": 2, "disagree": 0, "too_close_to_tell": 1}}, "r²SCAN+rVV10 against PBEsol": {"on_each_member's_sign": {"agree": 3, "disagree": 0}, "on_each_pair's_order": {"agree": 2, "disagree": 0, "too_close_to_tell": 1}, "mean_difference": 0.0177, "mean_absolute_difference_as_percent_of_the_mean_size": 0.4, "mean_absolute_difference_in_changes_between_members_as_percent_of_their_mean_size": 6.0}, "RPBE against PBEsol": {"on_each_member's_sign": {"agree": 3, "disagree": 0}, "on_each_pair's_order": {"agree": 2, "disagree": 0, "too_close_to_tell": 1}, "mean_difference": 1.27, "mean_absolute_difference_as_percent_of_the_mean_size": 27.7, "mean_absolute_difference_in_changes_between_members_as_percent_of_their_mean_size": 8.6}}}]}